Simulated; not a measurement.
{"formula": "ZrMnAl", "space_group": "Imma", "property": "optical response and colour of a metal", "method": {"name": "r²SCAN", "program": "dft", "known_error": "In our tests on 21 metals, its reflectance near 633 nm missed the measured one by 4 percentage points in the median, but by 19 to 28 in copper, TiN and AuAl₂, and in an earlier test by 38 in VN."}, "notes": ["The spectrum is that of independent particles, without local fields or spin–orbit coupling. The free electrons' damping isn't calculated, but taken as 0.1 eV. The transitions between bands are smeared by 0.1 eV, and their lifetimes, which would smooth peaks and dips, are left out.", "A reflectance is a flat surface's at normal incidence, and the colour is that of its mirror reflection in daylight. They and ε are means over polarisations. The film is free-standing and has that mean ε, and the sunlight is AM1.5G. The sphere is far smaller than the wavelength, and a value for a range is a mean over photon energy.", "These are the figures of the magnetic order that is given, and can change much with that order. The plasma energy and colour can be far off if the moments are false.", "The lowest plasmon is taken as the first energy at which ε₁ rises through zero with an ε₂ under 2, or under 5 if that zero is sharp. The strongest peak of energy loss can lie far higher. Over 8 eV ε₁ often grazes zero, so the plasmon can be many eV wide, and another zero could have counted. Its energy hasn't been tested against measurement.", "The remaining notes are on the crystal's structure and ground state.", "r²SCAN can give a metal moments that are too large, or that the real one lacks, and can choose the wrong order.", "r²SCAN's large moments on Mn made several metals' volumes over 5% too large in our tests."], "structure": {"cell": {"a": 5.34, "b": 5.307, "c": 7.362}, "sites": [["Zr", "4e", 0, 0.25, 0.6231], ["Mn", "4c", 0.25, 0.25, 0.25], ["Al", "4a", 0, 0, 0]], "relaxed_in": "r²SCAN", "starting_structure": "a calculated one from the Alexandria database"}, "values": {"unscreened_plasma_energy_of_free_electrons_eV": 3.36, "least_unscreened_plasma_energy_over_polarisations_eV": 2.91, "polarisation_of_plasmon_and_onset": "along b", "lowest_plasmon_eV": 16.24, "interband_onset_eV": null, "reflectance_percent": {"450 nm": 47, "550 nm": 49, "633 nm": 54, "650 nm": 55}, "permittivity_at_633_nm": {"ε1": -2.2, "ε2": 18}, "interband_ε2": {"0.5 eV": 59, "0.75 eV": 43, "1 eV": 34, "1.25 eV": 27, "1.5 eV": 22, "2 eV": 17, "3 eV": 13, "5 eV": 7.7}, "plasmonic_quality_−ε1/ε2_at_633_nm": 0.12, "colour_CIELAB": {"L*": 76, "a*": 3, "b*": 3, "C*": 4}, "sunlight_absorbed_by_an_opaque_piece_percent": 44, "daylight_through_a_10_nm_film_percent": 28, "width_of_hyperbolic_range_eV": 0.0, "absorption_of_a_small_sphere_in_water_um2_per_um3": {"400 to 700 nm": 17, "700 to 1350 nm": 5.7}, "mean_interband_ε2_from_800_to_2500_nm": 35}, "ground_state": {"method": "r²SCAN", "program": "dft", "energy_above_hull_meV_per_atom": 26, "magnetic_order": "ferrimagnetic"}, "notes_on_the_results": {"notes": ["The free electrons' plasma energy is 3.36 eV (2.9 along a, 3.8 along b and 3.3 along c). The plasmon is given for light polarised along b, where the crystal conducts best. That polarisation's ε₁ first rises through zero at 2.04 eV, but with an ε₂ of 13 that is too damped to count as a plasmon. The lowest zero that is sharp, or has little loss, is the plasmon at 16.24 eV.", "Up to 8 eV, the mean ε₂ of the transitions between bands has a local peak of 8.1 at 7.2 eV. For light polarised along b, the ε₂ of the transitions between bands is already over 1 at 0.3 eV, the lowest energy that is looked at, so no onset is given. A clear window, in which it stays under 1 just above the plasmon, is looked for only where the plasmon lies under 5 eV.", "At 633 nm, depending on the polarisation, it reflects 57% along a, 49% along b and 57% along c, a contrast of 9 points by the unrounded values.", "The absorption of a small sphere of it in water has no strong, clear peak between 0.5 and 5 eV, but rises to 63 μm² per μm³ by 5 eV. The sphere's plasmon needs ε₁ near −3.5 and a small ε₂.", "From 0.89 eV to 1.89 eV, ε₁ is negative for one polarisation and positive for another, and that is the widest of several such stretches. But to count as hyperbolic it has to be larger in size than ε₂ in both, and no such range is 0.05 eV wide. Within that stretch it comes nearest at 1.59 eV, where ε is 4.5 + 24i along a, −3.5 + 18i along b and −1.7 + 23i along c.", "The remaining notes are on the crystal's structure and ground state.", "The crystal lies 26 meV per atom above another structure of this formula, one from our own calculations in space group Cmcm."]}, "run_times": {"this_property": ["r²SCAN single point with independent-particle optics (6 atoms, 10×10×10 k-mesh, 86 bands, k·p interpolation between the k-points, spin-polarised): 54 s on 16 vCPUs (AMD EPYC)."]}}